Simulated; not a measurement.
{"formula": "Y3Zr7Ir4", "space_group": "C2/m", "property": "Bader charges", "method": {"name": "r²SCAN, with Bader's analysis of the density", "program": "our DFT code", "known_error": "In our tests on over 100 crystals, our DFT code's and VASP's mean charges of an element differed by 0.01 e in the median, and by about 0.3 e at most, in perchlorates, where our DFT code's match a calculation with all the electrons."}, "notes": ["Sites are numbered by element in the order of the structure's list, and are given only where an element's atoms differ by 0.05 e or more.", "A Bader charge is not an oxidation state: in a salt it's usually smaller, and in an alloy it also counts how the atoms share the space.", "Our own script averages the atoms' charges, and gives any maximum of the density on a bond between two like atoms of a non-metal or metalloid to those atoms.", "Electrons between the atoms, as in an electride, count as an atom's unless the density has a maximum there.", "The values leave out spin–orbit coupling."], "values": {"mean_charges_e": {"Y": 1.57, "Zr": 0.96, "Ir": -2.87}, "charges_of_unlike_sites_e": {"Y1": 1.76, "Y2": 1.48, "Zr1": 0.24, "Zr2": 1.06, "Zr3": 1.34, "Zr4": 0.85, "Ir1": -2.97, "Ir2": -2.76}, "mean_basin_volumes_Å3": {"Y": 17.0, "Zr": 18.2, "Ir": 34.0}}, "structure": {"cell": {"a": 16.79, "b": 4.499, "c": 10.198, "beta": 125.3}, "sites": [["Y", "2a", 0, 0, 0], ["Y", "4i", 0.3108, 0, 0.3094], ["Zr", "2c", 0, 0, 0.5], ["Zr", "4i", 0.1618, 0, 0.4213], ["Zr", "4i", 0.3085, 0, 0.9629], ["Zr", "4i", 0.4946, 0, 0.7094], ["Ir", "4i", 0.1123, 0, 0.8455], ["Ir", "4i", 0.3323, 0, 0.7149]], "relaxed_in": "r²SCAN", "starting_structure": "a calculated one from the Alexandria database"}, "ground_state": {"method": "r²SCAN", "program": "our DFT code", "energy_above_hull_meV_per_atom": 73, "magnetic_order": "none"}, "run_times": {"this_property": ["Our DFT code, r²SCAN single point with Bader charges (14 atoms, 288 k-points): 20 s on 16 vCPUs (AMD EPYC)."]}}